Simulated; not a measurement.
{"formula": "Ag2MoI4O14", "space_group": "C2/c", "property": "relaxed structure and ground state", "method": {"name": "HSEsol", "program": "dft", "in_general": "The crystal is relaxed with density functional theory in a plane-wave PAW code, using HSEsol, a hybrid of PBEsol with a quarter of exact exchange at short range, with spin. DFT starts from a learned potential's guess (PET-MAD or PET-OMat) where that lies near the starting structure, and from the starting structure too where the guess goes far. A few collinear magnetic orders are tried wherever a moment survives, and the relaxation keeps the starting symmetry unless such an order lowers it. All this is at 0 K, for perfectly ordered crystals, without zero-point energy, spin–orbit coupling, a Hubbard U or long-range dispersion forces. Here r²SCAN relaxes each crystal first and searches its magnetic orders. HSEsol then relaxes it again on a coarser k-mesh, and its energy is corrected to the usual mesh by the change that r²SCAN shows between the two. In HSE06, where we tested it, that leaves an error of about 2 meV per atom in an insulator, and up to 20 in a metal. Where both functionals give a crystal no moments and a gap of over 0.15 eV, and r²SCAN shows that the coarser mesh displaces its structure, that is corrected in the same way.", "caveats": ["HSEsol keeps HSE06's screening length, which HSE06's authors chose partly by its agreement with 13 solids' measured band gaps, and this crystal may have been among them."]}, "structure": {"cell": {"a": 12.348, "b": 5.645, "c": 17.369, "beta": 99.3}, "sites": [["Ag", "8f", 0.1746, -0.003, 0.4616], ["Mo", "4e", 0, 0.9179, 0.25], ["I", "8f", 0.0435, 0.421, 0.5891], ["I", "8f", 0.2136, 0.5133, 0.8264], ["O", "8f", 0.0133, 0.161, 0.8587], ["O", "8f", 0.0512, 0.3134, 0.9967], ["O", "8f", 0.11, 0.1026, 0.255], ["O", "8f", 0.1153, 0.377, 0.7488], ["O", "8f", 0.1206, 0.3846, 0.3892], ["O", "8f", 0.1619, 0.2572, 0.5694], ["O", "8f", 0.2349, 0.2462, 0.1215]], "relaxed_in": "HSEsol", "starting_structure": "a measured one from the Crystallography Open Database", "before_relaxation": {"space_group": "C2/c", "cell": {"a": 12.629, "b": 5.703, "c": 17.521, "beta": 99.78}, "sites": [["Ag", "8f", 0.1768, 0.0036, 0.461], ["Mo", "4e", 0, 0.9341, 0.25], ["I", "8f", 0.0413, 0.3962, 0.5886], ["I", "8f", 0.213, 0.4908, 0.8254], ["O", "8f", 0.0134, 0.1367, 0.8604], ["O", "8f", 0.0485, 0.3008, 0.9992], ["O", "8f", 0.1087, 0.1181, 0.2569], ["O", "8f", 0.1119, 0.3606, 0.7482], ["O", "8f", 0.127, 0.4086, 0.3911], ["O", "8f", 0.1612, 0.2468, 0.571], ["O", "8f", 0.2321, 0.2707, 0.1258]]}}, "values": {"volume_Å3_per_atom": 14.22, "density_g_per_cm3": 5.8, "formation_energy_eV_per_atom": -0.555, "band_gap_eV": 3.29, "least_direct_gap_eV": 3.49, "magnetic_order": "none"}, "measured": ["Measured at an unlisted temperature: a = 12.629 Å, b = 5.703 Å, c = 17.521 Å and β = 99.78° (Sun et al., Dalton Transactions, 2009; COD 7024506). The relaxed volume is 3.9% smaller. In the measured cell, the relaxed fractional coordinates put every atom within 0.17 Å of its measured place."], "notes_on_the_results": {"notes": ["Relaxed Ag₂MoI₄O₁₄: space group C2/c, 42 atoms in the primitive cell, 14.22 Å³ per atom, 5.80 g/cm³", "Neighbours: Ag has 6 O at 2.41 to 2.61 Å [distorted AgO₆ trigonal prism; 1 more O at 3.08 Å]. Mo has 6 O (2 at 1.70, 2 at 1.92 and 2 at 2.19 Å, the nearest two 105° apart) [MoO₆ octahedron, uneven bonds, angles 77 to 105°]. I1 has 5 O (3 at 1.81 to 1.92 and 2 at 2.21 to 2.39 Å). I2 has 3 O (1 at 1.78, 1 at 1.80 and 1 at 1.83 Å) [IO₃ trigonal pyramid]. O1 has 1 I at 1.92 Å, 1 Mo at 1.92 Å (I–O–Mo 131°) and 1 Ag at 2.61 Å. O2 and O5 have 2 I (1 at 1.80 to 1.84 and 1 at 2.21 to 2.39 Å) and 1 Ag at 2.46 to 2.56 Å. O3 has 1 Mo at 1.70 Å. O4 has 1 I at 1.83 Å and 1 Mo at 2.19 Å (I–O–Mo 132°). O6 has 1 I at 1.81 Å and 2 Ag at 2.41 and 2.58 Å. O7 has 1 I at 1.78 Å and 1 Ag at 2.42 Å (I–O–Ag 128°). The shortest Ag–Ag distance is 3.49 Å and Ag–Mo 3.97 Å.", "Formation energy: −0.555 eV per atom, from fcc Ag (space group Fm-3m), bcc Mo (space group Im-3m), solid I₂ (space group Cmce) and O₂ molecules.", "Magnetism: no moments.", "r²SCAN had relaxed the crystal to 14.76 Å³ per atom.", "Band gap (HSEsol): 3.29 eV, indirect, from the zone-boundary point k = (1, 0, 0) to Γ. The least direct gap is 3.49 eV, at a point near k = (0.77, 0, −0.14). On this structure r²SCAN's gap is 2.23 eV, and its least direct gap is 2.38 eV. Here k is in the reciprocal axes of the conventional cell."]}, "run_times": {"this_calculation": ["The learned potential PET-MAD, first guess at the structure, which DFT may not use (42 atoms): 20 s on 4 vCPUs (AMD EPYC).", "r²SCAN single point, 2 runs (42 atoms): 11 s (15 k-points, spin-polarised) and 16 s (80 k-points) on 16 vCPUs (AMD EPYC).", "r²SCAN single point (42 atoms, 12 k-points): 16 s on 4 vCPUs (AMD EPYC).", "r²SCAN relaxation, 2 runs (42 atoms): 22 s (80 k-points, 2 steps) and 26 s (15 k-points, 12 steps) on 16 vCPUs (AMD EPYC).", "HSEsol relaxation (42 atoms, 12 k-points, 10 steps): 27 min on 16 vCPUs (AMD EPYC).", "r²SCAN single point with band energies, 3 runs (42 atoms, 15 k-points): from 7 s (bands at 10 k-points) to 18 s (bands at 64 k-points) on 16 vCPUs (AMD EPYC), summing to 37 s.", "HSEsol single point with band energies (42 atoms, 15 k-points, bands at 4 k-points): 2.3 min on 32 vCPUs (AMD EPYC).", "Together these used 8.9 vCPU-hours."]}}